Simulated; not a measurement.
{"formula": "Y2NbRh5Ga2", "space_group": "P4/mbm", "property": "optical response and colour of a metal", "method": {"name": "r²SCAN", "program": "dft", "known_error": "In our tests on 21 metals, its reflectance near 633 nm missed the measured one by 4 percentage points in the median, but by 19 to 28 in copper, TiN and AuAl₂, and in an earlier test by 38 in VN."}, "notes": ["The spectrum is that of independent particles, without local fields or spin–orbit coupling. The free electrons' damping isn't calculated, but taken as 0.1 eV. The transitions between bands are smeared by 0.1 eV, and their lifetimes, which would smooth peaks and dips, are left out.", "A reflectance is a flat surface's at normal incidence, and the colour is that of its mirror reflection in daylight. They and ε are means over polarisations. The film is free-standing and has that mean ε, and the sunlight is AM1.5G. The sphere is far smaller than the wavelength, and a value for a range is a mean over photon energy.", "The lowest plasmon is taken as the first energy at which ε₁ rises through zero with an ε₂ under 2, or under 5 if that zero is sharp. The strongest peak of energy loss can lie far higher. Over 8 eV ε₁ often grazes zero, so the plasmon can be many eV wide, and another zero could have counted. Its energy hasn't been tested against measurement."], "structure": {"cell": {"a": 9.789, "c": 3.521}, "sites": [["Y", "4g", 0.1725, 0.6725, 0], ["Nb", "2a", 0, 0, 0], ["Rh", "2c", 0, 0.5, 0.5], ["Rh", "8j", 0.0662, 0.202, 0.5], ["Ga", "4g", 0.375, 0.875, 0]], "relaxed_in": "r²SCAN", "starting_structure": "a calculated one from the Alexandria database"}, "values": {"unscreened_plasma_energy_of_free_electrons_eV": 3.67, "least_unscreened_plasma_energy_over_polarisations_eV": 1.9, "polarisation_of_plasmon_and_onset": "along c", "lowest_plasmon_eV": 12.84, "interband_onset_eV": null, "reflectance_percent": {"450 nm": 47, "550 nm": 50, "633 nm": 53, "650 nm": 54}, "permittivity_at_633_nm": {"ε1": 1.8, "ε2": 19}, "interband_ε2": {"0.5 eV": 65, "0.75 eV": 43, "1 eV": 32, "1.25 eV": 24, "1.5 eV": 23, "2 eV": 18, "3 eV": 16, "5 eV": 9.7}, "colour_CIELAB": {"L*": 76, "a*": 2, "b*": 3, "C*": 4}, "sunlight_absorbed_by_an_opaque_piece_percent": 43, "daylight_through_a_10_nm_film_percent": 26, "width_of_hyperbolic_range_eV": 0.0, "absorption_of_a_small_sphere_in_water_um2_per_um3": {"400 to 700 nm": 14, "700 to 1350 nm": 4.8}, "mean_interband_ε2_from_800_to_2500_nm": 35}, "ground_state": {"method": "r²SCAN", "program": "dft", "energy_above_hull_meV_per_atom": 22, "magnetic_order": "none"}, "notes_on_the_results": {"notes": ["The free electrons' plasma energy is 3.67 eV (1.9 across c and 5.8 along c). The plasmon is given for light polarised along c, where the crystal conducts best. That polarisation's ε₁ first rises through zero at 2.36 eV, but with an ε₂ of 11 that is too damped to count as a plasmon. The lowest zero that is sharp, or has little loss, is the plasmon at 12.84 eV.", "For light polarised along c, the ε₂ of the transitions between bands is already over 1 at 0.3 eV, the lowest energy that is looked at, so no onset is given. A clear window, in which it stays under 1 just above the plasmon, is looked for only where the plasmon lies under 5 eV.", "At 633 nm, by axis, ε is 6.1 + 21i across c and −6.7 + 15i along c. Depending on the polarisation, it reflects 50% across c and 60% along c, a contrast of 9 points by the unrounded values.", "The absorption of a small sphere of it in water has no strong, clear peak between 0.5 and 5 eV, but rises to 55 μm² per μm³ by 5 eV. The sphere's plasmon needs ε₁ near −3.5 and a small ε₂.", "From 0.3 eV, the lowest energy that is looked at, to 2.36 eV, ε₁ is negative for one polarisation and positive for another, and that is the widest of several such stretches. But to count as hyperbolic it has to be larger in size than ε₂ in both, and no such range is 0.05 eV wide. Within that stretch it comes nearest at 1.32 eV, where ε is 8.9 + 26i across c and −17 + 20i along c."]}, "run_times": {"this_property": ["r²SCAN single point with independent-particle optics (20 atoms, 192 k-points, 96-point k-mesh for the optics, 333 bands, k·p interpolation between the k-points): 7.0 min on 4 vCPUs (Intel Xeon)."]}}